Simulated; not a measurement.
{"title": "A matched pair for the selective deposition of Mo: MoOCl₄, with SiMe₃(NMe₂) as the inhibitor, on TiN(100) and on Al₂O₃", "precursor": "MoOCl₄ [tetrachlorooxomolybdenum]", "inhibitor": "SiMe₃(NMe₂) [(dimethylamino)trimethylsilane]", "co-reactant": "H₂ [hydrogen]", "series": ["Selective deposition: each precursor, after SiMe₃(NMe₂) [(dimethylamino)trimethylsilane], on two surfaces. The first is bare TiN(100), and the second is amorphous Al₂O₃ with 7.2 OH per nm²", "Selective deposition: MoOCl₄ [tetrachlorooxomolybdenum], after each inhibitor, on two surfaces. The first is bare TiN(100), and the second is amorphous Al₂O₃ with 7.2 OH per nm²"], "method": "Plane-wave PAW DFT, on periodic slabs. Learned potentials quenched any glass and proposed the poses and paths, and r²SCAN+rVV10 refined the lowest, so it gives the structures, bond lengths and charges. The other functionals' energies are single points on those structures, with hybrids only where the slab has a gap. A lower pose or path may exist, and only a few sorts of first reaction were searched. On a layer those were up to three sorts at what is left of the surface, and one attack on the inhibitor.", "known_errors": "Such calculations failed our test of whether they predict a measured selectivity. A kinetic rule, which we fixed beforehand, turned their energies into a call of growth on one surface, on the other, or with no selectivity. It was right for 22 of 50 published cases (44%), where always saying “no selectivity” is right for 25. Of the 25 selective cases it got 6 and had 3 backwards, and it called 9 of the other 25 selective. Where all the functionals agreed it was right for 19 of 38. On 24 further cases it got 11, as does that same guess. This tests the slabs, the energies and that rule together, and says nothing of any one energy's accuracy. The simpler comparisons of rates that are given here weren't tested themselves, and neither they nor the methods' agreement should be read as a forecast of whether or where a film grows. Each surface is one small, ideal patch, which is taken to stay as it is. A rate is that of the most reactive site that was found, however scarce, so a face with few such sites can seem as reactive as one with many. Steps, grain boundaries, dirt, later reactions, the precursor's decomposition in the gas and the growth of nuclei are left out, so a ratio of first steps' rates isn't a film's selectivity. This method's transition states missed our check against measurements: r²SCAN+rVV10 put 18 of 19, mostly of small molecules on silicon and metals, lower against the gas than experiments do, and was off by 0.38 eV on average (76% of their mean size, or 3.7 decades in a rate at 250 °C), and rev-vdW-DF2 by 0.30 eV (59%). A second check judged r²SCAN+rVV10's mean errors by pass marks that we fixed beforehand. Its measurements are mostly of small molecules, and its desorptions mostly of weakly bound ones, near 200 K. The 55 free-energy barriers to desorption from metals were 22% off, mostly too high, which passes, but is no better than guessing one value for all (rev-vdW-DF2 was 30% off, mostly too low, and misses). Without Au and Ag r²SCAN+rVV10's error is 32%, which would miss. The 31 on bare oxides and graphite were 18% off, which passes (rev-vdW-DF2 was 29% off, and misses). The 20 prefactors of desorption were 1.5 decades off, mostly too high, which only just passes, but is no better than guessing one value for all. The 16 free-energy barriers to a first reaction on metals were 26% off, mostly too low, which misses (rev-vdW-DF2 was 26% off, mostly too low, and misses). The 14 free-energy barriers to a layer's decomposition on metals were 51% off, mostly too high, which misses, and is no better than guessing one value for all (rev-vdW-DF2 was 50% off, and misses). The worst was four times too high, in a perfect layer that left its fragments no free site, and 3 more layers gave no value. The 10 chances that a precursor reacts at a collision were 4.2 decades off, too high in 8, which misses, and is no better than guessing one value for all (rev-vdW-DF2 was 4.0 decades off, too high in 8, and misses). About half of those references are our estimates from the dose that saturates a face, whereas the calculation is for its best site. The 12 chances that H₂ or CH₄ reacts at a collision with a metal were 1.6 decades off, too high in 12, which passes (rev-vdW-DF2 was 1.0 decades off, too high in 10, and passes). The 43 full layers' densities were 27% off, which misses. On metals the outcome was right for 42 of 43 molecules that react on heating, and 18 of 27 that leave whole, which misses. Another 5 of its slowest cases hadn't ended. No rate was checked for a precursor of Mo, Ru or Hf, on a native oxide, or for any precursor on a layer. The Al₂O₃ slab isn't in its lowest form. The values here count from the slab as it was prepared, unless they say otherwise.", "definitions": "Energies are electronic ones, in eV, with no zero-point term. A binding energy, a top and a reaction energy count from the surface and the molecule apart, and are negative where they lie lower. A reaction's top is its highest saddle, or what stands in for one, and its products may lie higher still. Its barrier is that top above the whole molecule's bound state, as it's given. No barrier was searched between that state and the gas or a path's start, so the desorption barrier is taken as the binding's size. A reaction's values are those of the site where its path was followed, and its product may lie lower at another. A table of the fastest reaction's rates takes each method's own fastest at each temperature. But on a layer each reaction's way in from the gas was followed too, and gives the top where it's the harder step. A layer's loss counts from the intact layer, with any co-reactant apart. It's that of one of the better-held molecules, so a weaker one may go sooner, and the last ones later. A method that has no value for it is given r²SCAN+rVV10's in the fates. Those and the uptakes are a freshly dosed layer's, before any co-reactant. A star marks what is bound to the surface, and ·H a molecule or ligand that has taken up a hydrogen.", "rates": {"about": "Rates are by transition-state theory, from each named method's energies on r²SCAN+rVV10's structures, with a value for each temperature. The spread is the range of the methods' logarithms. rev-vdW-DF2 and optB88-vdW are close kin, so their agreement shows little. Gases are ideal, with their translation, rigid rotation, symmetry number and spin. Calculated vibrations are r²SCAN+rVV10's harmonic ones, of the whole molecule and of the surface's light atoms that it engages. A small imaginary one counts as real, and any under 50 cm⁻¹ is raised to that. Vibrations from the clean face are r²SCAN+rVV10's harmonic ones for the same sort of state without the inhibitor, so they leave out any entropy that crowding takes. Estimated vibrations come from a rule of ours, which turns a gas's rigid motions into soft vibrations and is fitted to calculated ones, so their prefactors are only typical ones. On 919 calculated states, most of them outside that fit, it misses the free energy's thermal part by 12% on average (about 13-fold in a rate at 280 °C), and by far more with bulky ligands, so it's shifted to match a like calculated state where there is one. Every site is taken to cover 0.2 nm², to match the calculated one, to ignore its neighbours and to trap each molecule that strikes it while it's empty. Desorption follows from that by detailed balance. “At once” marks a constant over kT/h, about 10¹³ s⁻¹, where this theory fails and no spread is given. A reaction's rate is how fast an unreacted site is converted for good, if that were its only reaction. A product can fall back until its by-product leaves, or until a further step uses it up, which is assumed to take a second. Only the time that a site spends unreacted is counted, so a rate can exceed that step's. A layer's group that leaves as a molecule counts as lost only once it's in the gas. An H atom that splits off an arriving molecule on a metal is assumed not to return. The rate includes the wait for a molecule, so it can't exceed the collisions, and methods that all reach that limit may still differ on the barrier. Tunnelling, other conformers and a weakly bound molecule's free gliding are left out, so the spread isn't the whole error. These are single steps on an ideal face, and not rates of growth.", "celsius": [250, 400, 550], "pressures_Pa": {"precursor": 10, "inhibitor": 100, "co-reactant": 100}}, "surfaces": {"TiN(100)": {"is": "bare TiN(100)", "work_function_eV": {"r²SCAN+rVV10": 2.79}}, "Al₂O₃": {"is": "amorphous Al₂O₃ with 7.2 OH per nm²", "note": "This is one patch of 1.1 nm² of one glass, whose sites differ from each other and from other patches'.", "slab's_band_edges_from_the_vacuum_eV": {"r²SCAN+rVV10": {"highest_filled": -6.72, "lowest_empty": -2.14}, "HSE06-D3(BJ)": {"highest_filled": -7.6, "lowest_empty": -1.92}}}}, "precursor_on_the_clean_surfaces": {"TiN(100)": {"cell": "1.16 nm², 104 atoms before the gas, 3×3 k-points and 540 eV", "doubts": ["Some of these results are doubtful; see the notes after them."], "whole_molecule": {"held_by": "1 bond between its O and the face's Ti, 3 bonds between its Cl and the face's Ti and 1 bond between its Mo and the face's N", "shortest_distances_Å": {"its O to the face's Ti": 1.75, "its Cl to the face's Ti": 2.41, "its Mo to the face's N": 2.2}, "its_most_stretched_bond": "Mo–O, by 22%", "bader_charge_of_the_bound_molecule_e": -1.71, "binding_energy_eV": {"r²SCAN+rVV10": -6.12, "rev-vdW-DF2": -5.04, "optB88-vdW": -5.32, "spread": "1.08 eV (18%)"}, "vibrations": "calculated", "desorption": {"log10_prefactor_per_second_at_400_C": 18.3, "log10_rate_constant_per_second": {"r²SCAN+rVV10": [-39.4, -26.5, -18.4], "rev-vdW-DF2": [-29.1, -18.5, -11.8], "optB88-vdW": [-31.7, -20.5, -13.5], "spread": [10.3, 8.0, 6.6]}}}, "fastest_reaction_by_r²SCAN+rVV10_at_400_C": {"equation": "MoOCl₄ → MoOCl₃* + Cl*", "doubts": ["Some of these results are doubtful; see the notes after them."], "sort": "scission of its Mo–Cl bond", "lengths_at_its_top_Å": {"Mo–Cl, parting": 3.35}, "bader_charge_of_the_gas's_atoms_at_its_end_e": -2.06, "barrier_eV": {"r²SCAN+rVV10": 0.66, "rev-vdW-DF2": 0.57, "optB88-vdW": 0.55, "spread": "0.11 eV (17%)"}, "top_eV": {"r²SCAN+rVV10": -5.46, "rev-vdW-DF2": -4.47, "optB88-vdW": -4.76, "spread": "0.99 eV (18%)"}, "reaction_energy_eV": {"r²SCAN+rVV10": -6.42, "rev-vdW-DF2": -5.38, "optB88-vdW": -5.67, "spread": "1.04 eV (16%)"}, "vibrations": "calculated", "log10_prefactor_per_second_at_400_C": 12.6, "notes_on_the_results": {"doubts": ["By r²SCAN+rVV10 at 400 °C its product mostly falls back, so its rate rests on the assumed further step, and would be higher if that is quicker."]}}, "log10_rate_of_the_fastest_reaction_per_site_per_second": {"r²SCAN+rVV10": [2.8, 2.1, 1.7], "rev-vdW-DF2": [3.1, 2.4, 2.0], "optB88-vdW": [3.2, 2.5, 2.1], "spread": [0.4, 0.4, 0.4]}, "notes_on_the_results": {"doubts": ["The bound molecule has a bond far longer than in the gas (Mo–O, by 22%), so it's only loosely called whole."]}}, "Al₂O₃": {"cell": "1.11 nm², 111 atoms before the gas, 1×1 k-points and 540 eV", "doubts": ["Some of these results are doubtful; see the notes after them."], "whole_molecule": {"held_by": "1 bond between its Mo and the face's O, 2 hydrogen bonds between its Cl and the face's H and 1 hydrogen bond between its O and the face's H", "shortest_distances_Å": {"its Mo to the face's O": 2.04, "its Cl to the face's H": 2.07, "its O to the face's H": 2.22}, "its_most_stretched_bond": "Mo–Cl, by 12%", "bader_charge_of_the_bound_molecule_e": -0.23, "binding_energy_eV": {"r²SCAN+rVV10": -1.62, "rev-vdW-DF2": -1.32, "optB88-vdW": -1.55, "HSE06-D3(BJ)": -1.74, "spread": "0.42 eV (26%)"}, "vibrations": "calculated", "desorption": {"log10_prefactor_per_second_at_400_C": 17.5, "log10_rate_constant_per_second": {"r²SCAN+rVV10": [3.6, 6.7, 8.7], "rev-vdW-DF2": [6.5, 9.0, 10.5], "optB88-vdW": [4.3, 7.2, 9.1], "HSE06-D3(BJ)": [2.4, 5.8, 7.9], "spread": [4.1, 3.2, 2.6]}}}, "fastest_reaction_by_r²SCAN+rVV10_at_400_C": {"equation": "O–H* + MoOCl₄ → O–MoOCl₃* + HCl", "sort": "exchange of its Cl with the face's O–H", "lengths_at_its_top_Å": {"O–H, parting": 1.22, "H–Cl, forming": 1.55, "Mo–O, forming": 1.88}, "barrier_eV": {"r²SCAN+rVV10": 0.35, "rev-vdW-DF2": 0.32, "optB88-vdW": 0.35, "HSE06-D3(BJ)": 0.36, "spread": "0.04 eV (11%)"}, "top_eV": {"r²SCAN+rVV10": -1.27, "rev-vdW-DF2": -0.99, "optB88-vdW": -1.2, "HSE06-D3(BJ)": -1.38, "spread": "0.39 eV (31%)"}, "reaction_energy_with_the_by_product_in_the_gas_eV": {"r²SCAN+rVV10": -1.16, "rev-vdW-DF2": -0.96, "optB88-vdW": -1.11, "HSE06-D3(BJ)": -1.36, "spread": "0.40 eV (34%)"}, "the_same_with_the_product_settled_to_a_lower_form_which_the_rates_do_not_use_eV": {"r²SCAN+rVV10": -1.3, "rev-vdW-DF2": -1.1, "optB88-vdW": -1.3, "HSE06-D3(BJ)": -1.56, "spread": "0.46 eV (35%)"}, "desorption_barrier_of_the_by_product_eV": {"r²SCAN+rVV10": 0.53, "rev-vdW-DF2": 0.45, "optB88-vdW": 0.54, "HSE06-D3(BJ)": 0.54, "spread": "0.09 eV (17%)"}, "vibrations": "calculated", "log10_prefactor_per_second_at_400_C": 13.2}, "log10_rate_of_the_fastest_reaction_per_site_per_second": {"r²SCAN+rVV10": [4.2, 4.1, 4.1], "rev-vdW-DF2": [4.2, 4.1, 4.0], "optB88-vdW": [4.2, 4.1, 4.1], "HSE06-D3(BJ)": [4.2, 4.1, 4.1], "spread": [0.0, 0.0, 0.1]}, "other_reactions": [{"equation": "MoOCl₄ → MoOCl₃* + Cl*", "doubts": ["Some of these results are doubtful; see the notes after them."], "r²SCAN+rVV10": {"top_eV": -0.3, "reaction_energy_eV": -1.38}, "notes_on_the_results": {"doubts": ["At 400 °C its product mostly falls back.", "Its saddle is very loose, or another motion's."]}}], "notes_on_the_results": {"doubts": ["One of the face's protons moved to, or well towards, another atom under the bound molecule. The binding includes that, and no barrier to it was searched for."]}}}, "inhibitor_on_the_clean_surfaces": {"TiN(100)": {"cell": "1.16 nm², 104 atoms before the gas, 3×3 k-points and 510 eV", "whole_molecule": {"held_by": "1 bond between its N and the face's Ti", "shortest_distances_Å": {"its N to the face's Ti": 2.53}, "its_most_stretched_bond": "Si–N, by 3%", "bader_charge_of_the_bound_molecule_e": -0.07, "binding_energy_eV": {"r²SCAN+rVV10": -1.21, "rev-vdW-DF2": -0.98, "optB88-vdW": -1.16, "spread": "0.23 eV (19%)"}, "vibrations": "calculated", "desorption": {"log10_prefactor_per_second_at_400_C": 19.1, "log10_rate_constant_per_second": {"r²SCAN+rVV10": [8.7, 11.0, 12.5], "rev-vdW-DF2": [10.9, 12.7, "at once"], "optB88-vdW": [9.2, 11.4, 12.8], "spread": [2.2, 1.7, null]}}}, "fastest_reaction_by_r²SCAN+rVV10_at_400_C": {"equation": "SiMe₃(NMe₂) → C₅H₁₄NSi* + H*, by C–H scission, on the face's metal atoms", "doubts": ["Some of these results are doubtful; see the notes after them."], "sort": "scission of one of its C–H bonds on the face's metal atoms", "lengths_at_its_top_Å": {"C–H, parting": 1.67}, "bader_charge_of_the_gas's_atoms_at_its_end_e": -1.1, "barrier_eV": {"r²SCAN+rVV10": 1.55, "rev-vdW-DF2": 1.55, "optB88-vdW": 1.56, "spread": "0.01 eV (1%)"}, "top_eV": {"r²SCAN+rVV10": 0.33, "rev-vdW-DF2": 0.57, "optB88-vdW": 0.41, "spread": "0.24 eV (73%)"}, "vibrations": "calculated", "log10_prefactor_per_second_at_400_C": 12.4, "notes_on_the_results": {"doubts": ["By r²SCAN+rVV10 at 400 °C its H could return within a second, so its rate holds only if that H is carried off."]}}, "log10_rate_of_the_fastest_reaction_per_site_per_second": {"r²SCAN+rVV10": [-4.5, -3.9, -3.4], "rev-vdW-DF2": [-6.7, -5.6, -4.9], "optB88-vdW": [-5.1, -4.4, -3.9], "spread": [2.2, 1.7, 1.5]}, "other_reactions": [{"equation": "SiMe₃(NMe₂) → C₅H₁₄NSi* + H*, by C–H scission, with the H going to the face's N", "r²SCAN+rVV10": {"top_eV": -0.11}, "notes_on_the_results": {"doubts": ["At 400 °C its product mostly falls back."]}}, {"equation": "SiMe₃(NMe₂) → SiMe₃* + NMe₂*", "r²SCAN+rVV10": {"top_eV": 0.04}, "notes_on_the_results": {"doubts": ["At 400 °C its product mostly falls back."]}}]}, "Al₂O₃": {"cell": "1.11 nm², 111 atoms before the gas, 1×1 k-points and 540 eV", "whole_molecule": {"held_by": "1 bond between its N and the face's Al", "shortest_distances_Å": {"its N to the face's Al": 2.11}, "its_most_stretched_bond": "Si–N, by 6%", "bader_charge_of_the_bound_molecule_e": 0.01, "binding_energy_eV": {"r²SCAN+rVV10": -1.18, "rev-vdW-DF2": -1.04, "optB88-vdW": -1.27, "HSE06-D3(BJ)": -1.15, "ωB97M-V": -1.3, "spread": "0.26 eV (22%)"}, "vibrations": "calculated", "desorption": {"log10_prefactor_per_second_at_400_C": 19.9, "log10_rate_constant_per_second": {"r²SCAN+rVV10": [10.2, 12.4, "at once"], "rev-vdW-DF2": [11.6, "at once", "at once"], "optB88-vdW": [9.4, 11.7, 13.2], "HSE06-D3(BJ)": [10.5, 12.6, "at once"], "ωB97M-V": [9.1, 11.5, 13.0], "spread": [2.5, null, null]}}}, "fastest_reaction_by_r²SCAN+rVV10_at_400_C": {"equation": "O–H* + SiMe₃(NMe₂) → O–SiMe₃* + HNMe₂", "doubts": ["Some of these results are doubtful; see the notes after them."], "sort": "exchange of its NMe₂ with the face's O–H", "lengths_at_its_top_Å": {"O–H, parting": 1.99, "H–N, forming": 1.04, "Si–O, forming": 2.71}, "barrier_eV": {"r²SCAN+rVV10": 0.79, "rev-vdW-DF2": 0.74, "optB88-vdW": 0.76, "HSE06-D3(BJ)": 0.78, "ωB97M-V": 0.87, "spread": "0.13 eV (16%)"}, "top_eV": {"r²SCAN+rVV10": -0.39, "rev-vdW-DF2": -0.3, "optB88-vdW": -0.51, "HSE06-D3(BJ)": -0.37, "ωB97M-V": -0.43, "spread": "0.21 eV (54%)"}, "reaction_energy_with_the_by_product_in_the_gas_eV": {"r²SCAN+rVV10": -1.04, "rev-vdW-DF2": -0.95, "optB88-vdW": -1.1, "HSE06-D3(BJ)": -1.12, "ωB97M-V": -1.07, "spread": "0.17 eV (16%)"}, "desorption_barrier_of_the_by_product_eV": {"r²SCAN+rVV10": 0.86, "rev-vdW-DF2": 0.82, "optB88-vdW": 0.94, "HSE06-D3(BJ)": 0.86, "ωB97M-V": 0.81, "spread": "0.13 eV (15%)"}, "vibrations": "calculated", "log10_prefactor_per_second_at_400_C": 13.1, "notes_on_the_results": {"doubts": ["Its saddle is very loose, or another motion's."]}}, "log10_rate_of_the_fastest_reaction_per_site_per_second": {"r²SCAN+rVV10": [0.5, 0.0, -0.3], "rev-vdW-DF2": [-0.4, -0.7, -0.9], "optB88-vdW": [1.6, 0.9, 0.4], "HSE06-D3(BJ)": [0.3, -0.2, -0.5], "ωB97M-V": [0.9, 0.3, -0.1], "spread": [2.0, 1.6, 1.3]}, "other_reactions": [{"equation": "SiMe₃(NMe₂) → SiMe₃* + NMe₂*", "r²SCAN+rVV10": {"top_eV": 0.2}, "notes_on_the_results": {"doubts": ["At 400 °C its product mostly falls back."]}}]}}, "inhibitor_layers": {"TiN(100)": {"form": "a layer of SiC₅H₁₄N from SiMe₃(NMe₂), held by C–Ti and N–Ti bonds (SiMe₃(NMe₂) → SiC₅H₁₄N* + ½ H₂)", "doubts": ["Some of these results are doubtful; see the notes after them."], "molecules_in_the_cell": 4, "molecules_per_nm2": 2.2, "height_Å": 5.5, "bonds_to_the_face": {"C–Ti": {"for_each_molecule": 1.0, "mean_Å": 2.22}, "N–Ti": {"for_each_molecule": 1.0, "mean_Å": 2.41}}, "share_of_the_face_hidden_from_above": 0.92, "widest_opening_from_above_Å": 1.5, "widest_opening_with_one_missing_Å": 5.3, "energy_of_adding_the_first_eV": {"r²SCAN+rVV10": -0.99, "rev-vdW-DF2": -0.67, "optB88-vdW": -0.88, "spread": "0.32 eV (32%)"}, "notes_on_the_results": {"doubts": ["By r²SCAN+rVV10 this form wouldn't be taken up in 100 s at 100 Pa and then stay for a second, between 100 and 300 °C, so the layer may not form.", "The program warned of the cell with 1 molecule (density in vacuum).", "The program warned of the cell with 2 molecules (density in vacuum).", "The program warned of the cell with 3 molecules (density in vacuum).", "The program warned of the cell with 4 molecules (density in vacuum).", "The program warned of the cell with 5 molecules (density in vacuum).", "The program warned of the layer with a hole (density in vacuum)."]}}, "Al₂O₃": {"form": "a layer of SiC₃H₉ from SiMe₃(NMe₂), held by Si–O bonds, in place of some of the face's H (SiMe₃(NMe₂) + H* → SiC₃H₉* + C₂H₇N)", "molecules_in_the_cell": 3, "molecules_per_nm2": 2.7, "height_Å": 3.8, "bonds_to_the_face": {"Si–O": {"for_each_molecule": 1.0, "mean_Å": 1.63}}, "share_of_the_face_hidden_from_above": 0.8, "widest_opening_from_above_Å": 3.7, "widest_opening_with_one_missing_Å": 4.5, "face's_protons_left_in_the_cell": {"O–H": 5}, "energy_of_adding_the_first_eV": {"r²SCAN+rVV10": -1.11, "rev-vdW-DF2": -0.98, "optB88-vdW": -1.13, "HSE06-D3(BJ)": -1.21, "ωB97M-V": -1.12, "spread": "0.23 eV (21%)"}, "loss_by_heat": {"equation": "C₃H₉OSi* + H* → C₃H₁₀OSi", "top_eV": {"r²SCAN+rVV10": 0.56, "rev-vdW-DF2": 0.49, "optB88-vdW": 0.5, "HSE06-D3(BJ)": 0.61, "ωB97M-V": 0.6, "spread": "0.12 eV (21%)"}, "reaction_energy_with_the_by_product_in_the_gas_eV": {"r²SCAN+rVV10": 1.61, "rev-vdW-DF2": 1.56, "optB88-vdW": 1.82, "HSE06-D3(BJ)": 1.65, "ωB97M-V": 1.65, "spread": "0.26 eV (16%)"}, "vibrations": "calculated", "log10_rate_per_molecule_per_second": {"r²SCAN+rVV10": [4.3, 7.5, 9.4], "rev-vdW-DF2": [4.7, 7.9, 9.7], "optB88-vdW": [2.3, 6.0, 8.3], "HSE06-D3(BJ)": [3.9, 7.2, 9.1], "ωB97M-V": [3.8, 7.2, 9.2], "spread": [2.4, 1.9, 1.4]}}, "loss_by_H₂": {"equation": "C₃H₉OSi* + H₂ → C₃H₁₀OSi + H*", "top_eV": {"r²SCAN+rVV10": 1.91, "rev-vdW-DF2": 1.88, "optB88-vdW": 1.98, "HSE06-D3(BJ)": 1.87, "ωB97M-V": 2.05, "spread": "0.18 eV (9%)"}, "reaction_energy_with_the_by_product_in_the_gas_eV": {"r²SCAN+rVV10": 2.01, "rev-vdW-DF2": 1.84, "optB88-vdW": 2.13, "HSE06-D3(BJ)": 1.99, "ωB97M-V": 2.03, "spread": "0.29 eV (14%)"}, "vibrations": "calculated", "log10_rate_per_molecule_per_second": {"r²SCAN+rVV10": [-15.1, -11.0, -8.3], "rev-vdW-DF2": [-14.9, -10.7, -8.1], "optB88-vdW": [-15.8, -11.5, -8.7], "HSE06-D3(BJ)": [-14.8, -10.7, -8.1], "ωB97M-V": [-16.5, -12.0, -9.2], "spread": [1.7, 1.3, 1.1]}}}}, "precursor_on_a_full_layer": {"TiN(100)": "It wasn't calculated, since this layer isn't shown to stay at any of these temperatures, by any of the methods.", "Al₂O₃": {"note": "These take the layer as given, though r²SCAN+rVV10 doesn't show it to stay at 250 or 400 or 550 °C.", "cell": "1.11 nm², with 147 atoms in the slab and its layer, 1×1 k-points and a cutoff of 540 eV", "doubts": ["Some of these results are doubtful; see the notes after them."], "not_searched": ["The clean face's reaction MoOCl₄ → MoOCl₃* + Cl* wasn't searched here."], "whole_molecule": {"held_by": "hydrogen bonding of its Cl to the face's H", "shortest_distances_Å": {"its Cl to the face's H": 2.36}, "height_of_its_Mo_above_the_undisturbed_layer's_highest_heavy_atom_Å": 0.3, "bader_charge_of_the_bound_molecule_e": -0.06, "binding_energy_eV": {"r²SCAN+rVV10": -0.72, "rev-vdW-DF2": -0.62, "optB88-vdW": -0.92, "HSE06-D3(BJ)": -0.87, "spread": "0.30 eV (42%)"}, "vibrations": "estimated", "desorption": {"log10_prefactor_per_second_at_400_C": 16.6, "log10_rate_constant_per_second": {"r²SCAN+rVV10": [11.0, 12.3, 13.0], "rev-vdW-DF2": [12.0, 13.1, "at once"], "optB88-vdW": [9.1, 10.8, 11.8], "HSE06-D3(BJ)": [9.6, 11.2, 12.1], "spread": [2.9, 2.3, null]}}}, "fastest_reaction_by_r²SCAN+rVV10_at_400_C": {"equation": "O–H* + MoOCl₄ → O–MoOCl₃* + HCl", "doubts": ["Some of these results are doubtful; see the notes after them."], "sort": "exchange of its Cl with the face's O–H", "lengths_at_its_top_Å": {"O–H, parting": 1.95, "H–Cl, forming": 1.31, "Mo–O, forming": 1.84}, "barrier_eV": {"r²SCAN+rVV10": 1.4, "rev-vdW-DF2": 1.39, "optB88-vdW": 1.34, "HSE06-D3(BJ)": 1.4, "spread": "0.06 eV (4%)"}, "top_eV": {"r²SCAN+rVV10": 0.68, "rev-vdW-DF2": 0.77, "optB88-vdW": 0.42, "HSE06-D3(BJ)": 0.53, "spread": "0.35 eV (51%)"}, "reaction_energy_with_the_by_product_in_the_gas_eV": {"r²SCAN+rVV10": 0.46, "rev-vdW-DF2": 0.53, "optB88-vdW": 0.24, "HSE06-D3(BJ)": 0.22, "spread": "0.31 eV (67%)"}, "desorption_barrier_of_the_by_product_eV": "The products lie under 0.1 eV higher apart than where the path ended, which may be a strained state.", "vibrations": "calculated and from the clean face and estimated", "log10_prefactor_per_second_at_400_C": 12.4, "notes_on_the_results": {"doubts": ["Other bonds changed too, or an inhibitor was pushed up, and the energies include that."]}}, "log10_rate_of_the_fastest_reaction_per_site_per_second": {"r²SCAN+rVV10": [-7.1, -5.6, -4.6], "rev-vdW-DF2": [-8.1, -6.4, -5.2], "optB88-vdW": [-4.7, -3.7, -3.1], "HSE06-D3(BJ)": [-5.7, -4.6, -3.8], "spread": [3.4, 2.7, 2.1]}, "other_reactions": [{"equation": "O–[C₃H₉Si]* + MoOCl₄ → O–MoCl₄(O[C₃H₉Si])*, where the inhibitor's group is in square brackets", "doubts": ["Some of these results are doubtful; see the notes after them."], "r²SCAN+rVV10": {"top_eV": 0.89, "reaction_energy_eV": -1.01}, "notes_on_the_results": {"doubts": ["Its saddle wasn't followed down to the reactants and the products."]}}], "notes_on_the_results": {"doubts": ["D3's coefficients for Mo switch near these structures, by a step of about 0.11 eV for each such atom, so HSE06-D3(BJ)'s values are less sure."]}}}, "precursor_on_a_layer_with_one_molecule_missing": {"TiN(100)": "It wasn't calculated, since this layer isn't shown to stay at any of these temperatures, by any of the methods.", "Al₂O₃": {"note": "These take the layer as given, though r²SCAN+rVV10 doesn't show it to stay at 250 or 400 or 550 °C.", "cell": "1.11 nm², with 135 atoms in the slab and its layer, 1×1 k-points and a cutoff of 540 eV", "doubts": ["Some of these results are doubtful; see the notes after them."], "not_searched": ["The clean face's reaction MoOCl₄ → MoOCl₃* + Cl* wasn't searched here."], "whole_molecule": {"held_by": "hydrogen bonding of its Cl to the face's H", "shortest_distances_Å": {"its Cl to the face's H": 2.39}, "height_of_its_Mo_above_the_undisturbed_layer's_highest_heavy_atom_Å": -0.4, "bader_charge_of_the_bound_molecule_e": -0.06, "binding_energy_eV": {"r²SCAN+rVV10": -0.83, "rev-vdW-DF2": -0.74, "optB88-vdW": -1.02, "HSE06-D3(BJ)": -1.01, "spread": "0.28 eV (34%)"}, "vibrations": "estimated", "desorption": {"log10_prefactor_per_second_at_400_C": 16.6, "log10_rate_constant_per_second": {"r²SCAN+rVV10": [9.9, 11.4, 12.4], "rev-vdW-DF2": [10.8, 12.1, 12.9], "optB88-vdW": [8.1, 10.0, 11.2], "HSE06-D3(BJ)": [8.2, 10.1, 11.2], "spread": [2.7, 2.1, 1.7]}}}, "fastest_reaction_by_r²SCAN+rVV10_at_400_C": {"equation": "O–H* + MoOCl₄ → O–MoOCl₃* + HCl", "sort": "exchange of its Cl with the face's O–H", "lengths_at_its_top_Å": {"O–H, parting": 1.29, "H–Cl, forming": 1.51, "Mo–O, forming": 1.9}, "barrier_eV": {"r²SCAN+rVV10": 0.12, "rev-vdW-DF2": 0.21, "optB88-vdW": 0.19, "HSE06-D3(BJ)": 0.16, "spread": "0.09 eV (75%)"}, "top_eV": {"r²SCAN+rVV10": -0.72, "rev-vdW-DF2": -0.53, "optB88-vdW": -0.83, "HSE06-D3(BJ)": -0.85, "spread": "0.32 eV (44%)"}, "reaction_energy_with_the_by_product_in_the_gas_eV": {"r²SCAN+rVV10": -1.16, "rev-vdW-DF2": -1.08, "optB88-vdW": -1.32, "HSE06-D3(BJ)": -1.45, "spread": "0.37 eV (32%)"}, "desorption_barrier_of_the_by_product_eV": {"r²SCAN+rVV10": 0.24, "rev-vdW-DF2": 0.22, "optB88-vdW": 0.27, "HSE06-D3(BJ)": 0.26, "spread": "0.05 eV (21%)"}, "vibrations": "calculated and from the clean face and estimated", "log10_prefactor_per_second_at_400_C": 12.2}, "log10_rate_of_the_fastest_reaction_per_site_per_second": {"r²SCAN+rVV10": [4.2, 4.0, 3.7], "rev-vdW-DF2": [4.1, 3.5, 2.8], "optB88-vdW": [4.2, 4.1, 4.0], "HSE06-D3(BJ)": [4.2, 4.1, 4.0], "spread": [0.1, 0.6, 1.2]}, "other_reactions": [{"equation": "O–[C₃H₉Si]* + MoOCl₄ → O–MoOCl₃* + [C₃H₉Si]Cl, where the inhibitor's group is in square brackets", "r²SCAN+rVV10": {"top_eV": 0.23, "reaction_energy_with_the_by_product_in_the_gas_eV": -0.67}}], "notes_on_the_results": {"doubts": ["D3's coefficients for Mo switch near these structures, by a step of about 0.12 eV for each such atom, so HSE06-D3(BJ)'s values are less sure."]}}}, "comparison": {"about": "These are calculated steps on ideal slabs, and no forecast of whether or where a film grows, even where the methods agree. A rule that we built on such steps called 22 of 50 published cases of selective deposition rightly (44%), where always saying “no selectivity” gets 25. What follows comes from the same states as the rates above. The precursor's uptake is how often an empty site gains it for at least a second. Where the bound molecule stays that long, every collision is assumed to count, less any that a calculated saddle before that state turns back. Otherwise it's the collisions times the chance of its likeliest reaction that leaves its central atom there. It has a range where a product can fall back or carry that atom off, or where the whole molecule, if it ignored its neighbours, would fill most sites but leaves within a second, as the further step that uses that state up takes a second or no time. Where r²SCAN+rVV10 has a by-product leave within that second, its calculated exit is the further step, and gives no range. By our own criterion the inhibitor stays where a lone molecule takes the layer's form within 100 s at 100 Pa, and then can't return to the gas within a second. A form that loses an H to a metal, or an acidic one to a bare metallic nitride's N or a metal's adsorbed O (whose hop to the metal is assumed), stays instead unless it's over 0.2 eV uphill in free energy, with that H adsorbed or gone as H₂ at 0.1 Pa, and always where we lack the H's energy. The layer is then taken to be complete, unless heat removes one of its molecules, or takes one over the top of a scission on a metal (other than a β hydrogen's), within a second, which may only thin it, and the precursor then has no rate. Nor has it where a form that wouldn't last crosses such a top, or loses one of two fragments other than H, sooner than it returns to the gas. Otherwise, where no form stays the surface is taken to be clean, though a few molecules may still break there, and where only another form does, whose layer wasn't calculated, the precursor has no rate. A layer is full by our own cut-off on what a further molecule gains, and a missing molecule's site is as it was before the inhibitor came. Further bonds, cross-links and reactions of a molecule's leftover ligands are left out, and only a few sorts of loss were searched. A form that has given off a by-product is assumed not to return, though on a hydroxylated oxide it might, by taking a neighbouring OH's proton.", "the_inhibitor's_fate": {"TiN(100)": {"r²SCAN+rVV10": ["reacts too slowly to stay", "reacts too slowly to stay", "reacts too slowly to stay"], "rev-vdW-DF2": ["reacts too slowly to stay", "doesn't stay", "doesn't stay"], "optB88-vdW": ["reacts too slowly to stay", "reacts too slowly to stay", "doesn't stay"]}, "Al₂O₃": {"r²SCAN+rVV10": ["thins or decomposes", "thins or decomposes", "thins or decomposes"], "rev-vdW-DF2": ["thins or decomposes", "thins or decomposes", "thins or decomposes"], "optB88-vdW": ["thins or decomposes", "thins or decomposes", "thins or decomposes"], "HSE06-D3(BJ)": ["thins or decomposes", "thins or decomposes", "thins or decomposes"], "ωB97M-V": ["thins or decomposes", "thins or decomposes", "thins or decomposes"]}}, "log10_of_the_precursor's_uptake_on_TiN(100)_over_that_on_Al₂O₃": {"without the inhibitor": {"r²SCAN+rVV10": [0.0, 0.0, 0.0], "rev-vdW-DF2": [0.0, 0.0, 0.0], "optB88-vdW": [0.0, 0.0, 0.0], "spread": [0.0, 0.0, 0.0]}}, "at_400_C": {"the inhibitor": "By r²SCAN+rVV10, on TiN(100) the inhibitor reacts too slowly to stay, and on Al₂O₃ it thins or decomposes. On TiN(100) the inhibitor would react in about 10^3.9 s, so a longer dose or a slightly lower barrier would leave some of it. On Al₂O₃ heat removes a better-held molecule of the layer in about 10^-8 s (C₃H₉OSi* + H* → C₃H₁₀OSi, +1.6 eV). What that leaves can differ from the calculated gap.", "without the inhibitor": "By r²SCAN+rVV10, on TiN(100) the precursor binds by 6.1 eV and stays, and is assumed to be taken up at every collision, which is an upper limit, as any barrier on its way in is left out. On TiN(100) its bound state already has a bond far longer than in the gas, and so is partly reacted. On Al₂O₃ the precursor is taken up by reacting (O–H* + MoOCl₄ → O–MoOCl₃* + HCl), at about 10^4 s⁻¹. Its calculated uptake is within tenfold on the two by all 3 methods. It's over 1 s⁻¹ on both by all 3 methods."}}, "run_times": {"about": "Measured hours of all the calculations that this pair draws on, most of which other records share. A card is a GPU.", "programs": ["dft", "dft", "PET-MAD-S 1.6.0", "simple-dftd3 1.7"], "r²SCAN+rVV10": {"core_hours": 759.18}, "rev-vdW-DF2": {"core_hours": 60.06}, "optB88-vdW": {"core_hours": 62.81}, "HSE06-D3(BJ)": {"core_hours": 6.34, "card_hours": 0.21}, "ωB97M-V": {"core_hours": 13.58, "card_hours": 0.18}, "searches, and other runs": {"core_hours": 518.74, "card_hours": 0.27}}}